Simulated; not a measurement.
{"film": "amorphous InGaZnO₄ of low density (5.53 g/cm³)", "defect": "an oxygen vacancy", "method": "Plane-wave PAW DFT in VASP 6.6.1, with the potentials In_d, Ga_d_GW, Zn, O and H, at 450 eV, in a periodic amorphous cell of about 72 metal atoms, made self-consistent at the one k-point (¼, ¼, ¼). Each run begins with a rough one in PBEsol, which in a charged cell gives a BRMIX warning, as it starts from neutral atoms. Every run is a single point at a structure that r²SCAN relaxed in our DFT code, in a cell that a learned potential had quenched. A defect's structure is a minimum from a search about one site. It needn't be the lowest there, nor its charge the stable one. The cell has one defect for about 100 O, and a uniform background cancels any charge. Its O are matched to the perfect film's by the least movement, which also names any vacant site, and a distance from the defect is from the nearest of that site and its H. r²SCAN and LAK are meta-GGAs, and HSE06 is a screened hybrid. A shift is a core electron's binding energy, as XPS sees it, less its element's mean in the perfect cell. An initial-state shift has no hole, and is that of the depth of r²SCAN's 1s level, for the metals too. A shift with the hole comes from the cost in total energy of taking an electron from one atom's O 1s, In 3d, Ga 2p or Zn 2p shell and out of the cell, while the valence electrons relax, without spin, and the atoms and the other core electrons are held. That cost less the 1s level's depth is set against its mean over eight O, or two atoms of that metal, drawn at random from the perfect cell, and the difference is added to the initial-state shift. A defect's cell is aligned with the perfect one on the levels of the half of the atoms that lie furthest from the defect. The atoms described are any hydroxyl's O, the nearest metal to any H on metal and, where electrons are trapped, the nearby metal or pair of metals whose spheres gain most s electrons in r²SCAN. Beside an H, those must also match the metals that hold the electrons in our DFT code. If that leaves no O or no metal, the most changed one is added, which is that within 4 Å whose 1s level the defect moves most, up or down. In, Ga and Zn count as bonded to O within 2.65, 2.35 and 2.5 Å, and to H within 2.45, 2.2 and 2.25, and H to O within 1.3.", "film's_making": "The film is modelled by 8 cubic, periodic and stoichiometric cells of 168 atoms, with no surface and no hydrogen of their own. A learned potential cooled each from a melt, at 10 K/ps from 1,900 to 700 K, in a swollen box that it then released, which left it less dense, with wider voids. r²SCAN relaxed the cells to zero pressure, though a cube keeps a shear stress of about 1 GPa, and aged them: it put a vacancy (neutral, and +2) or a proton at each O, or a hydride beside each metal atom, relaxed, undid that and relaxed again, and kept any form that was over 0.04 eV lower with no O–O or metal–metal bond. A wider search can still find lower ones. A sputtered or ALD film isn't made so, and its structure may differ.", "known_errors": "An initial-state shift can have the wrong sign beside a defect: in our first 450 or so defects, r²SCAN's hole added 0.4 to 1.0 eV at a hydroxyl, and took 0.3 to 1.0 eV from a metal with trapped electrons, 0.2 ± 0.1 from a hydride's metal and 0.1 ± 0.2 from an O beside a vacancy. Beside a charged defect that was alone, with no free carriers, the shifts would be roughly 0.2 eV higher for each positive charge and lower for each negative one, which can be 100% of them, and that isn't added. The few drawn atoms leave the zero of the shifts with a hole unsure by about 0.04 eV, or 8% of a shift of 0.5 eV. In five defects' cells, a cutoff of 600 eV or four k-points moved r²SCAN's shifts by at most 0.01 eV, or 2% of their mean size. Between gases, such shifts were within about 5% of those of PySCF with all electrons, though each metal had only two or three gases. No larger cell was tried, and no second code has repeated a film.", "lab_check": "Against hydroxyls' measured O 1s shifts in eight crystalline hydroxides and oxyhydroxides, r²SCAN's were 14% (0.16 eV) off on average, mostly too small, which passes our bar of 25%. LAK's and HSE06's were 12% off. In amorphous InGaZnO₄, ZnGa₂O₄ and ZnAl₂O₄, seven separations of O 1s from a metal's line, less the same in that metal's own oxide, were 92% (0.23 eV) off in r²SCAN, which misses that bar, though the sources themselves scatter by 0.1 to 0.3 eV. The shifts of metal–metal bonds in GaSe and InSe had the right sign and were 33% too small, but are too few for a test. No shift at a vacancy or a hydride was checked.", "series": "XPS shifts: oxygen vacancies in amorphous InGaZnO₄ of low density (5.53 g/cm³)", "cell": {"name": "cell 6, site 164", "atoms_with_no_defect": "In24 Ga24 Zn24 O96", "side_Å": 13.27, "film's_density_g/cm³": 5.53}, "charge": "+2", "metals_about_the_vacant_site_in_the_perfect_film": "In2Ga", "atoms_within_4_Å_of_the_defect_or_described_below,_by_their_numbers_in_this_cell,_xyz_in_Å": "the vacant site: 0.00 0.00 0.00; O 87: -2.12 0.19 -0.26; In 17: -0.90 1.92 0.48; Ga 43: -1.63 -1.55 -0.45; In 13: 1.69 0.90 -1.45; O 134: 2.48 -0.50 -0.20; O 153: 0.17 2.38 -1.16; O 154: -0.61 -2.59 0.61; O 100: 0.66 -0.28 -2.81; O 93: -1.21 -2.12 -2.18; In 8: 0.56 -2.32 2.28; O 150: 2.46 2.17 0.37; O 116: 1.15 -0.50 3.16; O 130: 0.18 2.69 2.11; Ga 24: 0.51 -2.14 -2.91; Ga 25: 2.84 -2.26 -0.46; Zn 69: -3.00 0.69 -2.11; Zn 58: 3.68 0.74 0.72; O 129: -2.76 2.62 0.83; Ga 45: -0.31 0.94 -3.82; O 80: -1.78 1.74 -3.08; O 99: 1.94 -2.86 -1.96; O 81: -1.33 -1.58 3.40; O 163: 2.39 -2.96 1.21", "atoms": [{"line": "O 1s of atom 87", "is": "the most changed O within 4 Å", "neighbours_(and_how_many_O_each_metal_has)": "Ga at 1.81 Å (4 O), Zn at 2.11 Å (4 O), In at 2.24 Å (4 O), In at 2.49 Å (5 O)", "from_the_defect_Å": 2.14, "in_the_perfect_film": "Ga at 1.83 Å (4 O), Zn at 1.98 Å (4 O), In at 2.16 Å (5 O), Zn at 2.49 Å (5 O)", "moved_from_there_Å": 1.03, "initial-state_shift_in_r²SCAN_eV": 1.22, "of_which_the_change_from_the_perfect_film_eV": 1.22, "shift_with_the_hole_eV": {"r²SCAN": 0.94, "LAK": 0.99, "HSE06": 1.02}}, {"line": "In 3d of atom 17", "is": "the most changed metal within 4 Å", "neighbours": "O at 2.01, 2.02, 2.10 and 2.24 Å; nearest metal Zn at 3.09 Å", "from_the_defect_Å": 2.17, "in_the_perfect_film": "O at 2.03, 2.05, 2.08 and 2.08 Å; nearest metal In at 3.08 Å", "moved_from_there_Å": 0.4, "initial-state_shift_in_r²SCAN_eV": 0.9, "of_which_the_change_from_the_perfect_film_eV": 0.76, "shift_with_the_hole_eV": {"r²SCAN": 0.85, "LAK": 0.83, "HSE06": 0.96}}], "other_atoms_within_4_Å": {"columns": "the atom (and its neighbours), its distance from the defect in Å, its initial-state shift in r²SCAN, and the change in that from the perfect film, in eV", "rows": ["Ga 43 (4 O) 2.29 0.67 0.65", "In 13 (5 O, was 6 O) 2.40 0.14 0.30", "O 134 (InGaZn) 2.54 0.34 0.31", "O 153 (In2Zn, was In3Zn) 2.65 0.30 0.56", "O 154 (In2Ga) 2.73 0.35 0.38", "O 100 (InGa2) 2.90 0.55 0.24", "O 93 (Ga3) 3.27 0.62 0.14", "In 8 (5 O) 3.30 -0.05 -0.02", "O 150 (In2GaZn) 3.30 0.10 0.13", "O 116 (In2Ga) 3.40 0.10 -0.01", "O 130 (InGaZn) 3.42 0.53 0.22", "Ga 24 (4 O) 3.64 0.20 0.02", "Ga 25 (4 O) 3.66 0.21 0.00", "Zn 69 (4 O) 3.73 0.23 0.44", "Zn 58 (4 O) 3.82 0.05 0.11", "O 129 (In2Zn) 3.89 0.38 0.30", "Ga 45 (4 O) 3.95 -0.31 -0.01", "O 80 (GaZn2) 3.95 -0.17 -0.05", "O 99 (Ga2Zn) 3.97 0.59 -0.01", "O 81 (InGa2) 3.98 -0.21 -0.01", "O 163 (InGa2) 3.99 0.62 -0.13"]}, "initial-state_shifts_in_r²SCAN_of_the_cell's_95_O": {"mean_change_from_the_perfect_film_of_the_14_within_4_Å_eV": 0.23, "greatest_eV": {"here": 1.22, "at_the_same_sites_in_the_perfect_film": 0.86}, "number_over_+0.8_eV": {"here": 5, "at_the_same_sites_in_the_perfect_film": 1}}, "rough_addition_to_the_shifts_beside_the_defect_if_it_were_alone,_with_no_background_or_free_carriers,_as_a_point_charge_in_the_film's_calculated_static_permittivity_eV": 0.46, "mean_seconds_for_one_hole_on_16_vCPUs,_with_the_last_two_starting_from_r²SCAN's_orbitals": {"the start in PBEsol": 278, "r²SCAN": 394, "LAK": 502, "HSE06": 2334}, "run_times": ["r²SCAN ground state, with core levels and field gradients, in VASP, 2 runs (167 to 168 atoms): 847 to 979 s each on 16 vCPUs (Intel Xeon).", "single points with a core hole in r²SCAN, then LAK, then HSE06, in VASP, 2 runs (167 atoms): 3,505 to 3,513 s each on 16 vCPUs (AMD EPYC, Intel Xeon).", "LAK ground state, with core levels and field gradients, in VASP (167 atoms): 813 s on 16 vCPUs (Intel Xeon).", "HSE06 ground state, with core levels and field gradients, in VASP (167 atoms): 4,379 s on 16 vCPUs (AMD EPYC)."]}